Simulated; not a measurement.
{"formula": "C11H11NO3", "space_group": "P-1", "property": "electric field gradients and quadrupole couplings", "method": {"name": "r²SCAN+rVV10", "program": "dft", "known_error": "In our tests on 74 crystals, 83 quadrupole couplings of various elements lay typically 10% from the measured ones, and within 25% four times in five, though small ones can be far off."}, "notes": ["The gradients are for atoms at rest. Vzz is the tensor's principal value of largest size. A coupling is the size of eQVzz/h, for the isotope's tabulated quadrupole moment Q (Stone, IAEA, INDC(NDS)-0833, 2021). A site's number counts its element's sites in the structure's order.", "Our tests had no ²H, and no ¹⁴N in a molecule. Where water or a CH₃, NH₃ or NH₄ group turns, a measured coupling is an average, and can be far smaller.", "The remaining notes are on the crystal's structure and ground state.", "In a crystal of molecules, the gap in r²SCAN+rVV10 was typically 35 to 45% narrower than by G₀W₀ in our tests."], "caution": "Some of these results are doubtful; see the notes after them.", "structure": {"cell": {"a": 5.586, "b": 8.877, "c": 10.276, "alpha": 102.25, "beta": 102.64, "gamma": 100.64}, "sites": [["C", "2i", 0.0043, 0.2407, 0.0075], ["C", "2i", 0.055, 0.4384, 0.7429], ["C", "2i", 0.0504, 0.7132, 0.1204], ["C", "2i", 0.0904, 0.1266, 0.2393], ["C", "2i", 0.1016, 0.7978, 0.4564], ["C", "2i", 0.1574, 0.9207, 0.8535], ["C", "2i", 0.1798, 0.6903, 0.3424], ["C", "2i", 0.2411, 0.2881, 0.0987], ["C", "2i", 0.2378, 0.7734, 0.2369], ["C", "2i", 0.2827, 0.2265, 0.2147], ["C", "2i", 0.3874, 0.6188, 0.4086], ["H", "2i", 0.0538, 0.1536, 0.5876], ["H", "2i", 0.044, 0.729, 0.5256], ["H", "2i", 0.1181, 0.0773, 0.3275], ["H", "2i", 0.2628, 0.8962, 0.5172], ["H", "2i", 0.3153, 0.5472, 0.4722], ["H", "2i", 0.3628, 0.9006, 0.0381], ["H", "2i", 0.3928, 0.3661, 0.078], ["H", "2i", 0.3999, 0.8701, 0.2535], ["H", "2i", 0.4529, 0.5451, 0.3315], ["H", "2i", 0.4516, 0.2862, 0.5249], ["H", "2i", 0.4714, 0.2593, 0.2838], ["O", "2i", 0.1329, 0.4126, 0.8708], ["O", "2i", 0.17, 0.5464, 0.7109], ["O", "2i", 0.3422, 0.0119, 0.838], ["N", "2i", 0.1853, 0.8604, 0.9677]], "relaxed_in": "r²SCAN+rVV10", "starting_structure": "a measured one from the Crystallography Open Database"}, "values": {"sites": {"C1": {"Vzz_1e21_V_per_m2": -2.61, "asymmetry": 0.44}, "C2": {"Vzz_1e21_V_per_m2": -4.08, "asymmetry": 0.72}, "C3": {"Vzz_1e21_V_per_m2": -3.3, "asymmetry": 0.92}, "C4": {"Vzz_1e21_V_per_m2": 1.88, "asymmetry": 0.58}, "C5": {"Vzz_1e21_V_per_m2": 1.27, "asymmetry": 0.32}, "C6": {"Vzz_1e21_V_per_m2": -2.84, "asymmetry": 0.94}, "C7": {"Vzz_1e21_V_per_m2": 0.58, "asymmetry": 0.97}, "C8": {"Vzz_1e21_V_per_m2": 1.97, "asymmetry": 0.25}, "C9": {"Vzz_1e21_V_per_m2": 2.07, "asymmetry": 0.51}, "C10": {"Vzz_1e21_V_per_m2": 4.06, "asymmetry": 0.13}, "C11": {"Vzz_1e21_V_per_m2": 1.2, "asymmetry": 0.36}, "H1": {"Vzz_1e21_V_per_m2": 2.76, "asymmetry": 0.03, "isotope": "2H", "quadrupole_coupling_size_MHz": 0.191, "highest_NQR_line_MHz": 0.145}, "H2": {"Vzz_1e21_V_per_m2": 2.71, "asymmetry": 0.03, "isotope": "2H", "quadrupole_coupling_size_MHz": 0.187, "highest_NQR_line_MHz": 0.142}, "H3": {"Vzz_1e21_V_per_m2": 2.96, "asymmetry": 0.07, "isotope": "2H", "quadrupole_coupling_size_MHz": 0.204, "highest_NQR_line_MHz": 0.157}, "H4": {"Vzz_1e21_V_per_m2": 2.79, "asymmetry": 0.03, "isotope": "2H", "quadrupole_coupling_size_MHz": 0.193, "highest_NQR_line_MHz": 0.146}, "H5": {"Vzz_1e21_V_per_m2": 2.76, "asymmetry": 0.04, "isotope": "2H", "quadrupole_coupling_size_MHz": 0.19, "highest_NQR_line_MHz": 0.145}, "H6": {"Vzz_1e21_V_per_m2": 2.44, "asymmetry": 0.22, "isotope": "2H", "quadrupole_coupling_size_MHz": 0.169, "highest_NQR_line_MHz": 0.136}, "H7": {"Vzz_1e21_V_per_m2": 2.9, "asymmetry": 0.07, "isotope": "2H", "quadrupole_coupling_size_MHz": 0.2, "highest_NQR_line_MHz": 0.154}, "H8": {"Vzz_1e21_V_per_m2": 2.79, "asymmetry": 0.08, "isotope": "2H", "quadrupole_coupling_size_MHz": 0.193, "highest_NQR_line_MHz": 0.148}, "H9": {"Vzz_1e21_V_per_m2": 2.79, "asymmetry": 0.03, "isotope": "2H", "quadrupole_coupling_size_MHz": 0.193, "highest_NQR_line_MHz": 0.146}, "H10": {"Vzz_1e21_V_per_m2": 2.82, "asymmetry": 0.03, "isotope": "2H", "quadrupole_coupling_size_MHz": 0.195, "highest_NQR_line_MHz": 0.148}, "H11": {"Vzz_1e21_V_per_m2": 2.84, "asymmetry": 0.03, "isotope": "2H", "quadrupole_coupling_size_MHz": 0.196, "highest_NQR_line_MHz": 0.149}, "O1": {"Vzz_1e21_V_per_m2": 14.2, "asymmetry": 0.43, "isotope": "17O", "quadrupole_coupling_size_MHz": 8.79, "highest_NQR_line_MHz": 2.55}, "O2": {"Vzz_1e21_V_per_m2": -14.4, "asymmetry": 0.06, "isotope": "17O", "quadrupole_coupling_size_MHz": 8.88, "highest_NQR_line_MHz": 2.66}, "O3": {"Vzz_1e21_V_per_m2": -12.6, "asymmetry": 0.78, "isotope": "17O", "quadrupole_coupling_size_MHz": 7.78, "highest_NQR_line_MHz": 2.13}, "N": {"Vzz_1e21_V_per_m2": -4.48, "asymmetry": 0.72, "Vzz_axis": "at 90° to the line to its nearest atom, an H", "isotope": "14N", "quadrupole_coupling_size_MHz": 2.21, "highest_NQR_line_MHz": 2.06}}}, "ground_state": {"method": "r²SCAN+rVV10", "program": "dft", "energy_above_hull_meV_per_atom": 193, "magnetic_order": "none"}, "notes_on_the_results": {"notes": ["By Löwdin's projections, N's p orbital along the axis of Vzz holds 1.49 electrons, and the two across it 1.26 each on average. These counts move charge from anions to cations, so they compare only between sites with like neighbours, and to about 0.03 electron. In our tests such counts followed large changes of a gradient, but not always those of about 10%.", "Where the asymmetry is near 1, Vzz's sign and axis say little."]}, "run_times": {"this_property": ["r²SCAN+rVV10 single point with electric field gradients (52 atoms, 96 k-points): 21 s on 16 vCPUs (AMD EPYC).", "r²SCAN+rVV10 single point (52 atoms, 96 k-points): 28 s on 16 vCPUs (AMD EPYC).", "Together these used 13 vCPU-minutes."]}}